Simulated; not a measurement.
{"formula": "Ag3InF6", "space_group": "R-3c", "property": "electric field gradients and quadrupole couplings", "method": {"name": "r²SCAN", "program": "dft", "known_error": "In our tests on 74 crystals, 83 quadrupole couplings of various elements lay typically 10% from the measured ones, and within 25% four times in five, though small ones can be far off."}, "notes": ["The gradients are for atoms at rest. Vzz is the tensor's principal value of largest size. A coupling is the size of eQVzz/h, for the isotope's tabulated quadrupole moment Q (Stone, IAEA, INDC(NDS)-0833, 2021).", "Spin–orbit coupling is left out, which can move the gradients at and beside In. In our tests it moved some heavy elements' by next to nothing, and Bi's in Bi₂Se₃ by over half.", "The remaining notes are on the crystal's structure and ground state.", "r²SCAN puts Cu's and Ag's filled d levels too high, so such a compound's gap is typically 1 to 2 eV too narrow, and can close."], "caution": "The crystal's structure or ground state is in some doubt; see the notes after the results.", "structure": {"cell": {"a": 9.885, "c": 11.157}, "sites": [["Ag", "18e", 0.2243, 0, 0.25], ["In", "6b", 0, 0, 0], ["F", "36f", -0.0033, 0.1652, 0.6138]], "relaxed_in": "r²SCAN", "starting_structure": "a calculated one from the Open Quantum Materials Database"}, "values": {"sites": {"Ag": {"Vzz_1e21_V_per_m2": 5.95, "asymmetry": 0.3}, "In": {"Vzz_1e21_V_per_m2": -3.05, "asymmetry": 0.0, "Vzz_axis": "along c", "isotope": "115In", "quadrupole_coupling_size_MHz": 56.9, "highest_NQR_line_MHz": 9.49}, "F": {"Vzz_1e21_V_per_m2": 5.93, "asymmetry": 0.37}}}, "ground_state": {"method": "r²SCAN", "program": "dft", "energy_above_hull_meV_per_atom": 33, "magnetic_order": "none"}, "notes_on_the_results": {"notes": ["By Löwdin's projections, In's p orbital along the axis of Vzz holds 0.36 electrons, and the two across it 0.34 each on average. These counts move charge from anions to cations, so they compare only between sites with like neighbours, and to about 0.03 electron. In our tests an imbalance of under 0.2 electron followed the gradient poorly.", "The remaining notes are on the crystal's structure and ground state.", "Another structure of this formula, one from the Materials Project in space group P2_1/c, lies 20 meV per atom below the crystal."]}, "run_times": {"this_property": ["r²SCAN single point with electric field gradients (20 atoms, 128 k-points): 17 s on 4 vCPUs (AMD EPYC).", "r²SCAN single point (20 atoms, 128 k-points): 25 s on 4 vCPUs (AMD EPYC).", "Together these used 2.8 vCPU-minutes."]}}